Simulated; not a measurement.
{"formula": "SnWF6", "space_group": "C2/c", "property": "a calculation that gave no result", "of": {"calculation": "magnetocrystalline anisotropy", "settings": {"functional": "r2SCAN", "self-consistent": false}}, "method": {"name": "magnetocrystalline anisotropy, for the crystal as relaxed in r²SCAN+U (U = 3 eV on W)", "program": "dft"}, "notes": ["The remaining notes are on the crystal's structure and ground state.", "The gap in r²SCAN+U may be too narrow, but a U on Mo or W can also open a gap in a crystal that is really a metal.", "The magnetic orders were compared without spin–orbit coupling, which is strong on W, and can change which is lowest.", "r²SCAN+U can choose the wrong magnetic order, or give one to a crystal that really has none."], "caution": "The crystal's structure or ground state is in some doubt; see the notes after the results.", "structure": {"cell": {"a": 10.221, "b": 5.036, "c": 10.02, "beta": 102.92}, "sites": [["Sn", "4e", 0, 0.2476, 0.25], ["W", "4c", 0.25, 0.25, 0], ["F", "8f", 0.0831, 0.0836, 0.8761], ["F", "8f", 0.1438, 0.4317, 0.498], ["F", "8f", 0.1859, 0.1243, 0.1603]], "relaxed_in": "r²SCAN+U (U = 3 eV on W)", "starting_structure": "a calculated one from the Alexandria database"}, "ground_state": {"method": "r²SCAN+U", "program": "dft", "energy_above_hull_meV_per_atom": 0, "magnetic_order": "ferromagnetic", "kind_of_order_is_decided_in_this_method": false}, "notes_on_the_results": {"notes": ["The anisotropy is not settled, since second variation couldn't be solved, and self-consistent runs alone aren't made for an order of so low a symmetry. The finest k-mesh has 81 points, with a smearing of 0.05 eV.", "The remaining notes are on the crystal's structure and ground state.", "The magnetic order is undecided, since the lowest states are too close to rank with confidence.", "The gap depends on the order: in r²SCAN+U and on the same k-points, another state, with opposed spins and no net moment, has a gap that is 0.14 eV wider."]}, "run_times": {"this_calculation": ["r²SCAN single point with force-theorem magnetic anisotropy, stopped by an error (16 atoms, 50 k-points, spin-polarised): 44 s on 16 vCPUs (Intel Xeon).", "r²SCAN single point (16 atoms, 50 k-points, spin-polarised): 25 s on 4 vCPUs (AMD EPYC).", "r²SCAN single point (16 atoms, 81 k-points, spin-polarised): 17 s on 16 vCPUs (Intel Xeon).", "pymatgen, Ewald sums of magnetic dipoles: 1 s on 4 vCPUs (Intel Xeon).", "Together these used 18 vCPU-minutes."]}}